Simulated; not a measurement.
{"formula": "Ba2CuSb2", "space_group": "C2/m", "property": "relaxed structure and formation energy", "method": {"name": "r²SCAN+rVV10", "program": "dft"}, "notes": ["A learned potential took the relaxation's first steps, and DFT finished it. No distortion of lower symmetry was looked for, except any that an order of spins or orbitals brings, so the crystal may be unstable against one.", "The values with spin–orbit coupling rest on a further run, with no atom moved. All the others leave it out.", "The hull is built from a list of measured and predicted phases of these elements, in the same method. Most of those were relaxed by a learned potential and then loosely by DFT, which in a few left the potential's cell as it was.", "In our tests the cohesive energies of 22 transition metals missed by 0.4 eV per atom on average, and a compound carries its elements' errors in proportion.", "A label such as Ba1 counts that element's sites, in the structure's order.", "The formation energy is relative to bcc Ba, fcc Cu and rhombohedral Sb.", "Our list of phases has no other structure of this formula, so none was compared."], "caution": "Some of these results are doubtful; see the notes after them.", "values": {"formation_energy_eV_per_atom": -0.961, "energy_above_hull_meV_per_atom": 30, "cohesive_energy_eV_per_atom": 3.8, "band_gap_eV": 0.0, "states_at_fermi_level_per_eV_per_atom": 0.05, "unenhanced_sommerfeld_coefficient_mJ_per_K2_per_mol_of_atoms": 0.13, "density_g_per_cm3": 5.88, "volume_Å3_per_atom": 32.85, "magnetic_order": "none", "formation_energy_with_spin_orbit_eV_per_atom": -0.962, "band_gap_with_spin_orbit_eV": 0.0, "states_at_fermi_level_with_spin_orbit_per_eV_per_atom": 0.06, "dimensions_of_bonding": 3, "is_polar": false, "nearest_neighbours_Å": {"Cu–Sb": 2.57, "Ba–Sb": 3.5}, "neighbours": {"Ba1": "6 Sb at 3.55 to 3.64 Å, 1 Ba at 3.55 Å and 2 Cu at 3.66 Å", "Ba2": "7 Sb (3 at 3.50, 2 at 3.65 and 2 at 3.66 Å) and 4 Cu (1 at 3.52, 2 at 3.60 and 1 at 3.64 Å)", "Cu": "3 Sb (1 at 2.57 and 2 at 2.60 Å) and 6 Ba at 3.52 to 3.66 Å", "Sb1": "2 Cu at 2.60 Å (126° apart), 1 Sb at 2.92 Å and 6 Ba at 3.50 to 3.66 Å", "Sb2": "1 Cu at 2.57 Å and 7 Ba at 3.50 to 3.64 Å"}, "lowest_mixture_of_other_formulas": [{"formula": "BaCuSb", "space_group": "P6_3/mmc", "share_of_atoms": 0.6, "formation_energy_eV_per_atom": -0.837, "structure_is_from": "the Materials Project"}, {"formula": "Ba5Sb4", "space_group": "Cmce", "share_of_atoms": 0.225, "formation_energy_eV_per_atom": -1.316, "structure_is_from": "the Materials Project"}, {"formula": "Ba3Sb4", "space_group": "Fdd2", "share_of_atoms": 0.175, "formation_energy_eV_per_atom": -1.104, "structure_is_by_analogy": true}], "energy_above_that_mixture_meV_per_atom": 30}, "structure": {"cell": {"a": 12.474, "b": 4.623, "c": 12.083, "beta": 109.46}, "sites": [["Ba", "4i", 0.0842, 0, 0.4068], ["Ba", "4i", 0.3095, 0, 0.8579], ["Cu", "4i", 0.4212, 0, 0.1774], ["Sb", "4i", 0.047, 0, 0.9045], ["Sb", "4i", 0.3466, 0, 0.3521]], "relaxed_in": "r²SCAN+rVV10", "before_relaxation": {"source": "a calculated one from the Alexandria database", "space_group": "C2/m", "cell": {"a": 12.648, "b": 4.668, "c": 12.254, "beta": 109.72}, "sites": [["Ba", "4i", 0.0852, 0, 0.4059], ["Ba", "4i", 0.3085, 0, 0.8589], ["Cu", "4i", 0.422, 0, 0.1793], ["Sb", "4i", 0.0458, 0, 0.9036], ["Sb", "4i", 0.3476, 0, 0.3528]]}}, "notes_on_the_results": {"notes": ["The states at the Fermi level are averaged over about 0.1 eV. Its bands overlap so little that this average may be what gives it most of them, so they and the Sommerfeld coefficient are only rough.", "The relaxed crystal is itself among the listed phases, one from Alexandria.", "No moments survive from a start with parallel spins.", "It has no gap, as the valence and conduction bands overlap, by at least 0.07 eV.", "With spin–orbit coupling it has no gap, as the valence and conduction bands overlap by at least 0.07 eV. Without it there is none, as they overlap by at least 0.07 eV. The two overlaps come from different k-points, so a change in them needn't all be the coupling's.", "Its bands, in r²SCAN+rVV10, touch or overlap only slightly, and that functional can close a real gap."], "on_the_method": {"known_error": "On compounds with a large volume per atom in our tests, it missed measured formation enthalpies by 0.06 eV per atom and volumes by 1.7% on average. Its competing phases and elements may have used any of our builds. Put on one zero, their energies agreed within 0.13 meV per atom in nine of ten, but about one magnetic run in fifty ended in another state."}}, "run_times": {"relaxation_and_ground_state": ["The learned potential PET-MAD, first guess at the structure, which DFT may not use (10 atoms): 12 s on 4 vCPUs (AMD EPYC).", "r²SCAN+rVV10 single point (10 atoms, 30 k-points, spin-polarised): 17 s on 4 vCPUs (AMD EPYC).", "r²SCAN+rVV10 single point, 3 runs (10 atoms): from 7 s (120 k-points, light settings) to 12 s (288 k-points) on 16 vCPUs (AMD EPYC), summing to 28 s.", "r²SCAN+rVV10 relaxation (10 atoms, 135 k-points, 6 steps): 17 s on 16 vCPUs (AMD EPYC).", "r²SCAN+rVV10 single point with band energies, 3 runs (10 atoms, 180 k-points): from 11 s (bands at 11 k-points) to 18 s (bands at 218 k-points) on 16 vCPUs (AMD EPYC), summing to 42 s.", "r²SCAN+rVV10 single point with density of states (10 atoms, 100 k-points, 800-point k-mesh for the density of states): 20 s on 16 vCPUs (AMD EPYC).", "r²SCAN+rVV10+SOC single point with density of states (10 atoms, 100 k-points, 800-point k-mesh for the density of states): 67 s on 16 vCPUs (AMD EPYC).", "r²SCAN+rVV10+SOC single point with band energies (10 atoms, 100 k-points, bands at 13 k-points): 20 s on 16 vCPUs (AMD EPYC).", "Together these used 54 vCPU-minutes."]}}